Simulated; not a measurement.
{"step": "CHCHC* → CHC* + CH*", "face": "CoSi(100)", "about": "Part of a network of reactions for the thermal atomic layer deposition of CoSi on itself. The slab was cut from the crystal at rev-vdW-DF2's lattice (a = 4.419 Å), and is 7.5 Å thick, with its lowest 50% of atoms held and Co and Si outermost. In rev-vdW-DF2 it had the lowest surface energy, by only 1 to 3%, of 29 endings of 6 low-index faces that aren't polar, each in its smallest cell, at chemical potentials midway between those of the film's equilibria with its two neighbouring solids. In rev-vdW-DF2's tests of this slab with Cl, CO and an adatom, a finer k-mesh than the energies' moved an energy of adsorption by up to 0.008 eV (0.5%), a wider cell (where the site was the same) by 0.005 eV (0.3%), and more held layers by 0.01 eV (0.7%), where the percentages are of those energies' mean size. The clean slab has no moment in rev-vdW-DF2, but r²SCAN+rVV10 has a magnetic state that is 20 meV an atom lower, which isn't used.", "method": "Plane-wave PAW DFT in our DFT code. rev-vdW-DF2 made the structures and vibrations, from starts that learned potentials proposed, and r²SCAN+rVV10, optB88-vdW and RPBE are single points on those structures. optB88-vdW is close kin to rev-vdW-DF2, so their agreement shows little, and RPBE has no dispersion, so it binds large fragments too weakly. A star marks what is adsorbed. Each fragment is alone in its cell on a clean face, where a film that grows is crowded and rough. Energies are electronic, with no zero-point energy unless they say so. The slab is Co48Si48, with its lowest 48 atoms held, in a cell of 1.17 nm² by 22.5 Å, with a dipole correction. Its k-mesh is 2×2 shifted for structures and 3×3 for energies, which are extrapolated from a Gaussian smearing of 0.2 eV. Each energy had a search for lower electronic states. rev-vdW-DF2's also tested for a magnet, and the other methods have spin only where it found one. Wavenumbers are with the slab held still, so by the reduced mass the stretch of a bond to one of its atoms is too low, by up to about half where that atom is much the lighter. Reactants and products are each at their lowest found, and apart, from runs that aren't among those timed here. Atoms count as bonded within 1.22 times the sum of their covalent radii plus 0.1 Å, and hollows of different stacking aren't told apart.", "search": "The learned potential PET-MAD began 18 scans and 40 guesses with the bonds half made, and refined the lowest, which it also tried at 24 other places. Another learned potential climbed from 32 copies of the lowest tops. DFT tried 3 of the lowest paths, and a lower one may exist. Moves between sites and conformers are taken to be faster than the step. One calculator jumped between all these structures, which is the likely cause of any warning on its trajectory's energy.", "known_errors": ["Against 15 barriers of small molecules on Ru, Rh, Ir and NiAl, derived from measurements (three are those of functionals that match molecular beams, one of them RPBE), the mean absolute error was 0.41 eV (46% of the mean size) in rev-vdW-DF2, 0.50 (55%) in r²SCAN+rVV10, 0.35 (39%) in optB88-vdW and 0.16 (18%) in RPBE. On average rev-vdW-DF2 put the 7 from the gas 0.56 eV (77%) too low, the 5 splittings on the surface 0.29 eV (31%) too low and the 3 recombinations 0.28 eV (22%) too high. In rev-vdW-DF2, 29 differences between them of over 0.2 eV (0.87 on average) were 58% off, and 86% had the right sign. So rev-vdW-DF2 missed our pass mark (0.2 eV and 25%, with differences under 50% off and 85% right in sign). RPBE met it. Trends between faces are barely tested. No measured case had a halogen, a precursor or a large ligand, or was on Mo or a silicide.", "A random 162 steps were searched again on PET-MAD alone, about three times as hard and from another seed. In rev-vdW-DF2 its top was over 0.1 eV lower (about 14% of a typical barrier) in 24, and that much higher in 11. Only 10 of the lower ones were converged saddles that lead to the products, and those were at most 0.5 eV lower.", "As a test of the program alone, VASP made r²SCAN+rVV10 single points on the same structures for 1099 steps of smaller fragments without spin. Its barriers differed from our DFT code's by a mean 0.004 eV (0.6% of their mean size), and by at most 0.03."], "outcome": "The top is a saddle that was converged on DFT's forces, with a negative curvature along its mode. DFT relaxations from its two sides gave the structures before and after it. Those could stop at 0.05 eV/Å, so either may be a shelf and no true minimum.", "top_above_the_reactants_eV": {"rev-vdW-DF2": 1.8, "r²SCAN+rVV10": 1.83, "optB88-vdW": 1.74, "RPBE": 1.8, "range": "0.09 eV, 5% of their mean size (0.09 eV without RPBE)"}, "reaction_energy_eV": {"rev-vdW-DF2": 0.82, "r²SCAN+rVV10": 0.73, "optB88-vdW": 0.71, "RPBE": 0.78, "range": "0.11 eV, 14% of their mean size (0.11 eV without RPBE)", "signs": "agree"}, "rates": {"about": "By transition-state theory, at kT/h over the highest in free energy of the top and the two sides, with no tunnelling, diffusion or count of equivalent paths. Where two fragments meet, a constant is per site, and is to be multiplied by both coverages. The adsorbate's atoms vibrate harmonically on a rigid slab, with imaginary modes and those under 50 cm⁻¹ raised to that, which understates the entropy of what is loosely bound.", "°C": [200, 300, 400], "forward": {"rev-vdW-DF2_zero_point_change_to_the_top_eV": -0.08, "rev-vdW-DF2_prefactor_over_the_top_at_300_°C_per_s": "1.7e+13", "log10_rate_constant_per_s": {"rev-vdW-DF2": [-5.2, -1.9, 0.4], "r²SCAN+rVV10": [-5.5, -2.2, 0.2], "optB88-vdW": [-4.5, -1.4, 0.9], "RPBE": [-5.1, -1.9, 0.5], "range": [1.0, 0.8, 0.7], "range_without_RPBE": [1.0, 0.8, 0.7]}}, "backward": {"rev-vdW-DF2_zero_point_change_to_the_top_eV": -0.01, "rev-vdW-DF2_prefactor_over_the_top_at_300_°C_per_s": "4.5e+12", "log10_rate_constant_per_s": {"rev-vdW-DF2": [2.3, 4.1, 5.4], "r²SCAN+rVV10": [1.0, 3.1, 4.5], "optB88-vdW": [1.8, 3.7, 5.0], "RPBE": [2.0, 3.8, 5.2], "range": [1.3, 1.0, 0.9], "range_without_RPBE": [1.3, 1.0, 0.9]}}}, "in_rev-vdW-DF2": {"apart": {"CHCHC*": "C to 2 Co and 2 Si; C to 1 Co; C to 1 Co and 1 Si", "CH*": "C to 2 Co and 2 Si", "CHC*": "C to 1 Co and 1 Si; C to 1 Co"}, "along_the_path": {"before": {"eV_against_the_top_on_the_structures_mesh": -1.65, "parting_C2–C4_Å": 1.41, "bonded": "C to 1 Co and 2 Si; C to 1 Co; C to 1 Co and 1 Si"}, "top": {"eV_against_the_top_on_the_structures_mesh": 0.0, "parting_C2–C4_Å": 1.9, "bonded": "C to 1 Co and 1 Si; C to 1 Co; C to 2 Co and 1 Si"}, "after": {"eV_against_the_top_on_the_structures_mesh": -0.47, "parting_C2–C4_Å": 2.69, "bonded": "C to 1 Co and 1 Si; C to 1 Co; C to 2 Co and 1 Si"}}, "at_the_top": {"bonds_to_the_slab_Å": {"C1–Si(s)": [1.83], "C1–Co(s)": [1.97], "C2–Co(s)": [2.02], "C4–Si(s)": [1.83], "C4–Co(s)": [1.92, 2.2]}, "own_bonds_Å": {"C1–C2": 1.3, "C2–H3": 1.09, "C2–C4": 1.9, "C4–H5": 1.09}, "bader_charge_e": -1.83, "bader_charges_e": {"C1": -0.86, "C2": -0.14, "H3": 0.11, "C4": -1.02, "H5": 0.07}, "work_function_eV": {"clean": 4.79, "with_it": 4.5}, "d_band_centre_of_the_bonded_atoms_when_clean_eV": -1.2, "largest_move_of_a_slab_atom_Å": 0.4, "wavenumbers_cm-1": "434i 147 280 309 474 502 531 611 624 719 992 1036 1612 3071 3146", "structure_Å": "C1 0.00 0.00 1.43; C2 -0.36 1.11 2.01; H3 -0.29 1.54 3.00; C4 -1.25 2.52 1.10; H5 -1.13 3.27 1.88; Si(s) 0.75 -0.99 0.08; Co(s) -0.18 1.36 0.02; Co(s) -0.90 3.69 -0.74; Si(s) -2.78 2.28 0.12"}}, "run_times": ["a search for a fragment's poses with the learned potential PET-MAD (101 atoms): 770 s on 16 vCPUs (AMD EPYC).", "a search for a step's saddles with the learned potential PET-MAD (101 atoms): 1,178 s on 16 vCPUs (AMD EPYC).", "rev-vdW-DF2 search for a saddle and its ends in our DFT code, with the learned potential PET-MAD choosing the steps, 2 runs (101 atoms): 467 to 585 s each on 16 vCPUs (AMD EPYC).", "rev-vdW-DF2 relaxation of a slab in our DFT code (96 atoms): 26 s on 16 vCPUs (AMD EPYC).", "rev-vdW-DF2 single point on a slab in our DFT code, with a search for lower electronic states, 3 runs (96 to 101 atoms): 20 to 555 s each on 16 vCPUs (AMD EPYC).", "r²SCAN+rVV10 single point on a slab in our DFT code, with a search for lower electronic states, 2 runs (96 to 101 atoms): 140 to 194 s each on 16 vCPUs (AMD EPYC).", "optB88-vdW single point on a slab in our DFT code, with a search for lower electronic states, 2 runs (96 to 101 atoms): 38 to 71 s each on 16 vCPUs (AMD EPYC).", "RPBE single point on a slab in our DFT code, with a search for lower electronic states, 2 runs (96 to 101 atoms): 33 to 66 s each on 16 vCPUs (AMD EPYC).", "searches for saddles and their ends with a learned potential, and not DFT (101 atoms): 18 s on one shared H100.", "rev-vdW-DF2 force constants of an adsorbate by finite differences in our DFT code (101 atoms): 665 s on 16 vCPUs (Intel Xeon)."]}